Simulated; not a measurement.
{"formula": "C22H14Cl2O", "space_group": "Pc", "property": "band gap", "method": {"name": "HSE06, without phonons or spin–orbit coupling, but for the values that name the coupling", "program": "dft", "known_error": ""}, "notes": ["Coordinates of k are in the reciprocal axes of the conventional cell."], "caution": "The crystal's structure or ground state is in some doubt; see the notes after the results.", "values": {"band_gap_eV": 2.65, "gap_type": "indirect", "valence_top_at": "zone-boundary point k = (0.5, 0, 0)", "conduction_bottom_at": "zone-boundary point k = (0, 0.5, 0)", "least_direct_gap_eV": 3.05, "least_direct_gap_at": "zone-boundary point k = (0.5, 0.5, 0)", "band_gap_with_spin_orbit_eV": 2.65}, "structure": {"cell": {"a": 4.356, "b": 19.764, "c": 9.557, "beta": 95.37}, "sites": [["C", "2a", 0, 0.0376, 0], ["C", "2a", 0.1002, 0.1564, 0.0362], ["C", "2a", 0.1057, 0.2396, 0.6085], ["C", "2a", 0.1317, 0.2915, 0.5081], ["C", "2a", 0.1719, 0.3471, 0.1606], ["C", "2a", 0.1347, 0.0409, 0.8737], ["C", "2a", 0.2277, 0.1608, 0.9073], ["C", "2a", 0.2478, 0.1017, 0.8275], ["C", "2a", 0.3049, 0.2565, 0.7367], ["C", "2a", 0.3476, 0.3422, 0.5689], ["C", "2a", 0.3457, 0.2257, 0.8636], ["C", "2a", 0.4564, 0.4024, 0.5162], ["C", "2a", 0.452, 0.321, 0.7061], ["C", "2a", 0.667, 0.4411, 0.6002], ["C", "2a", 0.6668, 0.3585, 0.7896], ["C", "2a", 0.7692, 0.4184, 0.7342], ["C", "2a", 0.7452, 0.1833, 0.4462], ["C", "2a", 0.7738, 0.2327, 0.3449], ["C", "2a", 0.9041, 0.186, 0.5787], ["C", "2a", 0.9634, 0.2884, 0.3764], ["C", "2a", 0.9694, 0.3452, 0.2749], ["C", "2a", 0.983, 0.0957, 0.0812], ["H", "2a", 0.0854, 0.2016, 0.0998], ["H", "2a", 0.2438, 0.3954, 0.1201], ["H", "2a", 0.1518, -0.0042, 0.8103], ["H", "2a", 0.3237, 0.3046, 0.1474], ["H", "2a", 0.3828, 0.4196, 0.4108], ["H", "2a", 0.3562, 0.1037, 0.7299], ["H", "2a", 0.4824, 0.2535, 0.9459], ["H", "2a", 0.6454, 0.2282, 0.2427], ["H", "2a", 0.7546, 0.4881, 0.5615], ["H", "2a", 0.7516, 0.3429, 0.8947], ["H", "2a", 0.8768, 0.0939, 0.1793], ["H", "2a", 0.8717, 0.1467, 0.6544], ["H", "2a", 0.8982, 0.394, 0.3142], ["H", "2a", 0.9082, 0.0099, 0.5345], ["O", "2a", 0.8496, 0.3322, 0.1328], ["Cl", "2a", 0.5046, 0.1145, 0.4054], ["Cl", "2a", 1.036, 0.4673, 0.8366]], "relaxed_in": "r²SCAN+rVV10", "starting_structure": "a measured one from the Crystallography Open Database"}, "ground_state": {"method": "r²SCAN+rVV10", "program": "dft", "energy_above_hull_meV_per_atom": 233, "band_gap_eV": 2.01, "magnetic_order": "none"}, "notes_on_the_results": {"notes": ["Spin–orbit coupling doesn't change the gap in r²SCAN on this structure, and so is taken not to change HSE06's.", "The remaining notes are on the crystal's structure and ground state.", "The crystal's relaxation moved far from the starting structure.", "Its volume ends 5% smaller than in the measured structure from which it began. The calculation leaves out thermal and zero-point expansion."]}, "run_times": {"this_property": ["HSE06 single point with band energies (78 atoms, 10 k-points, bands at 6 k-points): 31 s on 32 vCPUs (AMD EPYC).", "r²SCAN single point, 2 runs (78 atoms): 12 s (12 k-points) and 20 s (48 k-points) on 16 vCPUs.", "r²SCAN single point with band energies, 2 runs (78 atoms, 12 k-points): 20 s (bands at 44 k-points) and 69 s (bands at 38 k-points) on 16 vCPUs.", "r²SCAN+SOC single point with band energies (78 atoms, 12 k-points, with a search for the band edges over many further k-points): 2.1 min on 16 vCPUs (AMD EPYC).", "Together these used 83 vCPU-minutes.", "Of these, the runs added for a study of the band edges with spin–orbit coupling (methods run: r²SCAN, r²SCAN+SOC) used 66 vCPU-minutes.", "A calculation may also rest on runs that weren't added for it."]}}